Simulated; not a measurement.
{"material": "amorphous B₀.₈Y₀.₂O₁.₅ on 4H-SiC", "family": "amorphous insulators on GaN and silicon carbide", "design": {"channel": "4H-SiC", "host": "B", "guest": "Y", "share": 0.2, "nitrogen": 0}, "what": "one periodic stack of amorphous B₀.₈Y₀.₂O₁.₅ and 4H-SiC(0001), with two interfaces", "formula": "Y9B37C120H24O81Si120", "method": "Quenched from the melt with the learned potential PET-MAD, and partly relaxed in r²SCAN with the channel's inner planes held. The barriers use this stack's line-up, HSE06 edges for the channel, and dielectric-dependent PBE0 edges for the vibrating glass. The channel is two mirrored halves, whose backs are capped with hydrogen and face each other across a gap.", "check_against_measurements": {"summary": "Barriers for holes were compared with 18 photoemission values from three groups, mostly of simple oxides on GaN. A change of insulator within one group's values was 0.63 eV off, against 1.03 eV for predicting no change, but among the metal oxides alone it was hardly better than predicting no change. Barriers for electrons failed the same check (1.6 eV off, no better than no change), and oxynitrides, the interface's own dipole and the other properties are unchecked.", "properties": {"barrier for holes": {"bar": "missed, with an error in a change of 0.63 eV, where 0.5 was allowed and predicting no change gives 1.03", "least_change_taken_as_resolved": "0.65 eV"}}, "failed": {"barrier for electrons": "an error in a change of 1.63 eV, against a bar of 0.50 and 1.60 for predicting no change"}}, "known_limit": "Against 12 measured cases on GaN and SiC, ten of this method's conduction edges were within about 0.8 eV, as often high as low. MgO's was about 3 eV too low, and that of an oxide of Al and Ti 1.5 eV too high. So a change in the barrier for electrons between insulators was no better than predicting none.", "caveats": ["By our own rule, a cell is partly crystallised if its cations' strongest Bragg peak is over half a perfect crystal's. Glassy ones have 0.15 to 0.4 of it, and some lie between.", "The hybrid's gaps of these glasses can miss those of real films by about 2 eV either way. Silica's is 9.9 eV against a measured 8.9 (Afanas'ev and Stesmans, 2000), and MgO's barriers on GaN are 2.3 eV for holes and 0.1 for electrons, against a measured 1.2 and 2.8 (Supardan and colleagues, 2019)."], "quench_ps": 14.1, "partly_crystallised": false, "strongest_bragg_peak_of_the_cations": 0.152, "barriers_ev": {"electrons": 2.941, "holes": 2.356}, "r2scan_gap_at_one_k_point_ev": 2.786, "largest_force_left_ev_angstrom": 0.063, "structure_from_learned_potential": {"lattice_angstrom": [[9.228, 5.328, 0.0], [-9.228, 5.328, 0.0], [0.0, 0.0, 46.023]], "sites_fractional": [["Si", 0.9992, 0.5042, 0.5955], ["Si", 0.1743, 0.8408, 0.5957], ["Si", 0.0045, 0.0058, 0.5982], ["Si", 0.1673, 0.3406, 0.5941], ["Si", 0.3334, 0.6635, 0.5949], ["Si", 0.336, 0.1763, 0.5943], ["Si", 0.5012, 0.4994, 0.5939], ["Si", 0.665, 0.8341, 0.5984], ["Si", 0.4961, 0.9997, 0.5945], ["Si", 0.668, 0.331, 0.5945], ["Si", 0.8353, 0.672, 0.597], ["Si", 0.8289, 0.1687, 0.5956], ["C", 0.1681, 0.6694, 0.5823], ["C", 0.3343, 0.0074, 0.5811], ["C", 0.167, 0.1723, 0.582], ["C", 0.3358, 0.5014, 0.5802], ["C", 0.4995, 0.8327, 0.5827], ["C", 0.5044, 0.3357, 0.5808], ["C", 0.6678, 0.67, 0.5831], ["C", 0.833, 0.0013, 0.5842], ["C", 0.664, 0.1644, 0.5807], ["C", 0.8328, 0.5034, 0.5825], ["C", 0.0033, 0.8369, 0.5833], ["C", 0.9974, 0.3357, 0.582], ["Si", 0.1667, 0.6671, 0.5409], ["Si", 0.3333, 0.0015, 0.5404], ["Si", 0.1662, 0.1672, 0.5409], ["Si", 0.3338, 0.5002, 0.54], ["Si", 0.5003, 0.833, 0.5411], ["Si", 0.5008, 0.3334, 0.5401], ["Si", 0.6671, 0.6678, 0.5413], ["Si", 0.833, 0.9998, 0.5419], ["Si", 0.666, 0.1659, 0.5403], ["Si", 0.8333, 0.5011, 0.541], ["Si", 0.0006, 0.834, 0.5416], ["Si", 0.9992, 0.3336, 0.5408], ["C", 0.1667, 0.5, 0.5272], ["C", 0.3333, 0.8333, 0.5272], ["C", 0.1667, 1.0, 0.5272], ["C", 0.3333, 0.3333, 0.5272], ["C", 0.5, 0.6667, 0.5272], ["C", 0.5, 0.1667, 0.5272], ["C", 0.6667, 0.5, 0.5272], ["C", 0.8333, 0.8333, 0.5272], ["C", 0.6667, 1.0, 0.5272], ["C", 0.8333, 0.3333, 0.5272], ["C", 0.0, 0.6667, 0.5272], ["C", 0.0, 0.1667, 0.5272], ["Si", 0.1667, 0.5, 0.486], ["Si", 0.3333, 0.8333, 0.486], ["Si", 0.1667, 1.0, 0.486], ["Si", 0.3333, 0.3333, 0.486], ["Si", 0.5, 0.6667, 0.486], ["Si", 0.5, 0.1667, 0.486], ["Si", 0.6667, 0.5, 0.486], ["Si", 0.8333, 0.8333, 0.486], ["Si", 0.6667, 1.0, 0.486], ["Si", 0.8333, 0.3333, 0.486], ["Si", 0.0, 0.6667, 0.486], ["Si", 0.0, 0.1667, 0.486], ["C", 0.1667, 0.6667, 0.4723], ["C", 0.3333, 0.0, 0.4723], ["C", 0.1667, 0.1667, 0.4723], ["C", 0.3333, 0.5, 0.4723], ["C", 0.5, 0.8333, 0.4723], ["C", 0.5, 0.3333, 0.4723], ["C", 0.6667, 0.6667, 0.4723], ["C", 0.8333, 0.0, 0.4723], ["C", 0.6667, 0.1667, 0.4723], ["C", 0.8333, 0.5, 0.4723], ["C", 0.0, 0.8333, 0.4723], ["C", 0.0, 0.3333, 0.4723], ["Si", 0.1667, 0.6667, 0.4313], ["Si", 0.3333, 0.0, 0.4313], ["Si", 0.1667, 0.1667, 0.4313], ["Si", 0.3333, 0.5, 0.4313], ["Si", 0.5, 0.8333, 0.4313], ["Si", 0.5, 0.3333, 0.4313], ["Si", 0.6667, 0.6667, 0.4313], ["Si", 0.8333, 0.0, 0.4313], ["Si", 0.6667, 0.1667, 0.4313], ["Si", 0.8333, 0.5, 0.4313], ["Si", 0.0, 0.8333, 0.4313], ["Si", 0.0, 0.3333, 0.4313], ["C", 1.0, 0.5, 0.4178], ["C", 0.1667, 0.8333, 0.4178], ["C", 0.0, 0.0, 0.4178], ["C", 0.1667, 0.3333, 0.4178], ["C", 0.3333, 0.6667, 0.4178], ["C", 0.3333, 0.1667, 0.4178], ["C", 0.5, 0.5, 0.4178], ["C", 0.6667, 0.8333, 0.4178], ["C", 0.5, 1.0, 0.4178], ["C", 0.6667, 0.3333, 0.4178], ["C", 0.8333, 0.6667, 0.4178], ["C", 0.8333, 0.1667, 0.4178], ["Si", 1.0, 0.5, 0.3766], ["Si", 0.1667, 0.8333, 0.3766], ["Si", 0.0, 0.0, 0.3766], ["Si", 0.1667, 0.3333, 0.3766], ["Si", 0.3333, 0.6667, 0.3766], ["Si", 0.3333, 0.1667, 0.3766], ["Si", 0.5, 0.5, 0.3766], ["Si", 0.6667, 0.8333, 0.3766], ["Si", 0.5, 1.0, 0.3766], ["Si", 0.6667, 0.3333, 0.3766], ["Si", 0.8333, 0.6667, 0.3766], ["Si", 0.8333, 0.1667, 0.3766], ["C", 0.1667, 0.6667, 0.3629], ["C", 0.3333, 0.0, 0.3629], ["C", 0.1667, 0.1667, 0.3629], ["C", 0.3333, 0.5, 0.3629], ["C", 0.5, 0.8333, 0.3629], ["C", 0.5, 0.3333, 0.3629], ["C", 0.6667, 0.6667, 0.3629], ["C", 0.8333, 0.0, 0.3629], ["C", 0.6667, 0.1667, 0.3629], ["C", 0.8333, 0.5, 0.3629], ["C", 0.0, 0.8333, 0.3629], ["C", 0.0, 0.3333, 0.3629], ["H", 0.1667, 0.6667, 0.3397], ["H", 0.3333, 0.0, 0.3397], ["H", 0.1667, 0.1667, 0.3397], ["H", 0.3333, 0.5, 0.3397], ["H", 0.5, 0.8333, 0.3397], ["H", 0.5, 0.3333, 0.3397], ["H", 0.6667, 0.6667, 0.3397], ["H", 0.8333, 0.0, 0.3397], ["H", 0.6667, 0.1667, 0.3397], ["H", 0.8333, 0.5, 0.3397], ["H", 0.0, 0.8333, 0.3397], ["H", 0.0, 0.3333, 0.3397], ["Si", 0.9985, 0.4962, 0.0001], ["Si", 0.1651, 0.8355, 0.9978], ["Si", 0.0038, 0.0068, 0.9992], ["Si", 0.1695, 0.3344, 0.0031], ["Si", 0.3318, 0.6628, 0.9982], ["Si", 0.3365, 0.1705, 0.9986], ["Si", 0.508, 0.5055, 0.0017], ["Si", 0.6676, 0.8299, 0.9997], ["Si", 0.5035, 0.006, 0.0008], ["Si", 0.6662, 0.3322, 0.0024], ["Si", 0.8339, 0.6726, 0.0012], ["Si", 0.8381, 0.1741, 0.0008], ["C", 0.1661, 0.6667, 0.0116], ["C", 0.3337, 0.0011, 0.0128], ["C", 0.1699, 0.1675, 0.0142], ["C", 0.3381, 0.503, 0.014], ["C", 0.4996, 0.8339, 0.0115], ["C", 0.501, 0.3351, 0.0142], ["C", 0.6695, 0.6698, 0.0161], ["C", 0.8337, 0.0028, 0.0121], ["C", 0.6698, 0.1682, 0.015], ["C", 0.8342, 0.5024, 0.0131], ["C", 0.002, 0.8383, 0.0131], ["C", 0.0024, 0.3354, 0.0154], ["Si", 0.1668, 0.6669, 0.0538], ["Si", 0.3329, 0.0, 0.0541], ["Si", 0.1673, 0.1661, 0.0549], ["Si", 0.3345, 0.5012, 0.055], ["Si", 0.4995, 0.833, 0.054], ["Si", 0.4997, 0.3333, 0.055], ["Si", 0.6672, 0.6673, 0.0558], ["Si", 0.8334, 0.0003, 0.0542], ["Si", 0.6671, 0.1666, 0.0555], ["Si", 0.8335, 0.5006, 0.0547], ["Si", 0.0007, 0.8347, 0.0544], ["Si", 0.0001, 0.3337, 0.0556], ["C", 0.1667, 0.5, 0.0683], ["C", 0.3333, 0.8333, 0.0683], ["C", 0.1667, 1.0, 0.0683], ["C", 0.3333, 0.3333, 0.0683], ["C", 0.5, 0.6667, 0.0683], ["C", 0.5, 0.1667, 0.0683], ["C", 0.6667, 0.5, 0.0683], ["C", 0.8333, 0.8333, 0.0683], ["C", 0.6667, 1.0, 0.0683], ["C", 0.8333, 0.3333, 0.0683], ["C", 0.0, 0.6667, 0.0683], ["C", 0.0, 0.1667, 0.0683], ["Si", 0.1667, 0.5, 0.1094], ["Si", 0.3333, 0.8333, 0.1094], ["Si", 0.1667, 1.0, 0.1094], ["Si", 0.3333, 0.3333, 0.1094], ["Si", 0.5, 0.6667, 0.1094], ["Si", 0.5, 0.1667, 0.1094], ["Si", 0.6667, 0.5, 0.1094], ["Si", 0.8333, 0.8333, 0.1094], ["Si", 0.6667, 1.0, 0.1094], ["Si", 0.8333, 0.3333, 0.1094], ["Si", 0.0, 0.6667, 0.1094], ["Si", 0.0, 0.1667, 0.1094], ["C", 0.1667, 0.6667, 0.1231], ["C", 0.3333, 0.0, 0.1231], ["C", 0.1667, 0.1667, 0.1231], ["C", 0.3333, 0.5, 0.1231], ["C", 0.5, 0.8333, 0.1231], ["C", 0.5, 0.3333, 0.1231], ["C", 0.6667, 0.6667, 0.1231], ["C", 0.8333, 0.0, 0.1231], ["C", 0.6667, 0.1667, 0.1231], ["C", 0.8333, 0.5, 0.1231], ["C", 0.0, 0.8333, 0.1231], ["C", 0.0, 0.3333, 0.1231], ["Si", 0.1667, 0.6667, 0.1641], ["Si", 0.3333, 0.0, 0.1641], ["Si", 0.1667, 0.1667, 0.1641], ["Si", 0.3333, 0.5, 0.1641], ["Si", 0.5, 0.8333, 0.1641], ["Si", 0.5, 0.3333, 0.1641], ["Si", 0.6667, 0.6667, 0.1641], ["Si", 0.8333, 0.0, 0.1641], ["Si", 0.6667, 0.1667, 0.1641], ["Si", 0.8333, 0.5, 0.1641], ["Si", 0.0, 0.8333, 0.1641], ["Si", 0.0, 0.3333, 0.1641], ["C", 1.0, 0.5, 0.1777], ["C", 0.1667, 0.8333, 0.1777], ["C", 0.0, 0.0, 0.1777], ["C", 0.1667, 0.3333, 0.1777], ["C", 0.3333, 0.6667, 0.1777], ["C", 0.3333, 0.1667, 0.1777], ["C", 0.5, 0.5, 0.1777], ["C", 0.6667, 0.8333, 0.1777], ["C", 0.5, 1.0, 0.1777], ["C", 0.6667, 0.3333, 0.1777], ["C", 0.8333, 0.6667, 0.1777], ["C", 0.8333, 0.1667, 0.1777], ["Si", 1.0, 0.5, 0.2188], ["Si", 0.1667, 0.8333, 0.2188], ["Si", 0.0, 0.0, 0.2188], ["Si", 0.1667, 0.3333, 0.2188], ["Si", 0.3333, 0.6667, 0.2188], ["Si", 0.3333, 0.1667, 0.2188], ["Si", 0.5, 0.5, 0.2188], ["Si", 0.6667, 0.8333, 0.2188], ["Si", 0.5, 1.0, 0.2188], ["Si", 0.6667, 0.3333, 0.2188], ["Si", 0.8333, 0.6667, 0.2188], ["Si", 0.8333, 0.1667, 0.2188], ["C", 0.1667, 0.6667, 0.2325], ["C", 0.3333, 0.0, 0.2325], ["C", 0.1667, 0.1667, 0.2325], ["C", 0.3333, 0.5, 0.2325], ["C", 0.5, 0.8333, 0.2325], ["C", 0.5, 0.3333, 0.2325], ["C", 0.6667, 0.6667, 0.2325], ["C", 0.8333, 0.0, 0.2325], ["C", 0.6667, 0.1667, 0.2325], ["C", 0.8333, 0.5, 0.2325], ["C", 0.0, 0.8333, 0.2325], ["C", 0.0, 0.3333, 0.2325], ["H", 0.1667, 0.6667, 0.2558], ["H", 0.3333, 0.0, 0.2558], ["H", 0.1667, 0.1667, 0.2558], ["H", 0.3333, 0.5, 0.2558], ["H", 0.5, 0.8333, 0.2558], ["H", 0.5, 0.3333, 0.2558], ["H", 0.6667, 0.6667, 0.2558], ["H", 0.8333, 0.0, 0.2558], ["H", 0.6667, 0.1667, 0.2558], ["H", 0.8333, 0.5, 0.2558], ["H", 0.0, 0.8333, 0.2558], ["H", 0.0, 0.3333, 0.2558], ["B", 0.7918, 0.9421, 0.8081], ["B", 0.5028, 0.8256, 0.9081], ["O", 0.1779, 0.6833, 0.7715], ["O", 0.7334, 0.738, 0.6738], ["O", 0.6813, 0.6529, 0.9246], ["O", 0.336, 0.3508, 0.6689], ["O", 0.6051, 0.6436, 0.8535], ["O", 0.3737, 0.0505, 0.8385], ["O", 0.071, 0.2054, 0.9255], ["O", 0.2702, 0.1914, 0.8539], ["B", 0.0572, 0.5954, 0.7868], ["B", 0.9038, 0.3344, 0.9502], ["O", 0.8869, 0.9108, 0.822], ["B", 0.6774, 0.6767, 0.9542], ["O", 0.6434, 0.8049, 0.7321], ["O", 0.1472, 0.5071, 0.6673], ["B", 0.3408, 0.5944, 0.9361], ["O", 0.1637, 0.3342, 0.9685], ["O", 0.8347, 0.6802, 0.6325], ["O", 0.5495, 0.1844, 0.9239], ["O", 0.4177, 0.7665, 0.7865], ["B", 0.0215, 0.5027, 0.6598], ["O", 0.8782, 0.9634, 0.9215], ["O", 0.8103, 0.8307, 0.8807], ["O", 0.1407, 0.9145, 0.7115], ["O", 0.4458, 0.6873, 0.9176], ["O", 0.3627, 0.2023, 0.7008], ["B", 0.8177, 0.4396, 0.7768], ["O", 0.0177, 0.2632, 0.8], ["O", 0.6541, 0.8272, 0.634], ["O", 0.9263, 0.4933, 0.6808], ["B", 0.3695, 0.2307, 0.7765], ["O", 0.7304, 0.3959, 0.7126], ["O", 0.3377, 0.1224, 0.7591], ["O", 0.158, 0.7916, 0.8991], ["O", 0.0799, 0.085, 0.7926], ["O", 0.8023, 0.4934, 0.9205], ["B", 0.2528, 0.0644, 0.8408], ["O", 0.8073, 0.1816, 0.6309], ["O", 0.2119, 0.8643, 0.6308], ["Y", 0.4524, 0.7255, 0.8322], ["B", 0.9865, 0.0716, 0.9376], ["O", 0.2807, 0.527, 0.7681], ["O", 0.5705, 0.8255, 0.6826], ["O", 0.6953, 0.4092, 0.7611], ["O", 0.6564, 0.8935, 0.8166], ["B", 0.3173, 0.2165, 0.8834], ["O", 0.8431, 0.328, 0.784], ["O", 0.2978, 0.7308, 0.8632], ["B", 0.7699, 0.8982, 0.901], ["O", 0.1754, 0.3726, 0.6294], ["O", 0.8546, 0.4242, 0.8756], ["O", 0.4769, 0.9894, 0.6298], ["B", 0.1658, 0.3303, 0.9395], ["O", 0.6736, 0.3122, 0.63], ["O", 0.8165, 0.6278, 0.8703], ["Y", 0.5598, 0.4041, 0.9283], ["O", 0.541, 0.5291, 0.9664], ["B", 0.008, 0.806, 0.705], ["B", 0.0357, 0.1501, 0.7257], ["B", 0.7965, 0.3775, 0.6888], ["O", 0.0121, 0.0269, 0.9638], ["O", 0.0435, 0.1193, 0.7], ["B", 0.3488, 0.943, 0.6451], ["O", 0.0227, 0.1879, 0.7511], ["O", 0.6178, 0.1696, 0.7393], ["O", 0.2604, 0.455, 0.9252], ["B", 0.9727, 0.3588, 0.7975], ["Y", 0.312, 0.9926, 0.9307], ["O", 0.9909, 0.5076, 0.631], ["B", 0.8503, 0.4156, 0.9052], ["Y", 0.6062, 0.9784, 0.7686], ["O", 0.4357, 0.2346, 0.8041], ["O", 0.8355, 0.0276, 0.7831], ["Y", 0.4871, 0.4048, 0.8391], ["O", 0.7371, 0.2491, 0.6742], ["O", 0.4375, 0.3522, 0.8871], ["B", 0.3904, 0.3474, 0.6427], ["B", 0.2743, 0.7894, 0.8865], ["O", 0.8482, 0.2031, 0.965], ["O", 0.3504, 0.18, 0.9636], ["B", 0.2954, 0.6598, 0.7747], ["B", 0.6736, 0.3111, 0.7375], ["B", 0.8508, 0.7421, 0.6592], ["O", 0.8157, 0.6828, 0.966], ["O", 0.1242, 0.9619, 0.8304], ["B", 0.5632, 0.8361, 0.7131], ["O", 0.646, 0.906, 0.9006], ["O", 0.3183, 0.6345, 0.6304], ["B", 0.2201, 0.5046, 0.6428], ["O", 0.9237, 0.5812, 0.7808], ["O", 0.3893, 0.507, 0.8121], ["Y", 0.9209, 0.7272, 0.9168], ["O", 0.4093, 0.8792, 0.9043], ["O", 0.3469, 0.9837, 0.6719], ["O", 0.6646, 0.7969, 0.9649], ["O", 0.6547, 0.3077, 0.9666], ["B", 0.789, 0.4889, 0.86], ["O", 0.0623, 0.5003, 0.8067], ["O", 0.4919, 0.4596, 0.7098], ["O", 0.9054, 0.7162, 0.7228], ["B", 0.7368, 0.2437, 0.6445], ["B", 0.3384, 0.4584, 0.7843], ["Y", 0.6837, 0.6232, 0.7271], ["B", 0.991, 0.1418, 0.782], ["B", 0.6498, 0.797, 0.6633], ["O", 0.5327, 0.0703, 0.8003], ["B", 0.5806, 0.1756, 0.9514], ["O", 0.1553, 0.8395, 0.9627], ["O", 0.9774, 0.4652, 0.9647], ["O", 0.2545, 0.1134, 0.903], ["B", 0.7352, 0.6989, 0.8658], ["Y", 0.169, 0.0523, 0.6699], ["O", 0.3434, 0.2091, 0.6303], ["B", 0.0307, 0.9876, 0.8143], ["O", 0.89, 0.33, 0.9206], ["O", 0.3491, 0.3486, 0.7714], ["O", 0.9795, 0.801, 0.6738], ["O", 0.4798, 0.8868, 0.7251], ["B", 0.4026, 0.3405, 0.6954], ["O", 0.6975, 0.4261, 0.8386], ["O", 0.0215, 0.0162, 0.6326], ["O", 0.4861, 0.4741, 0.6293], ["B", 0.4528, 0.1136, 0.813], ["O", 0.5201, 0.0386, 0.9648], ["O", 0.3227, 0.6423, 0.9627], ["Y", 0.3748, 0.0255, 0.7211]]}, "structure_after_r2scan": {"lattice_angstrom": [[9.228, 5.328, 0.0], [-9.228, 5.328, 0.0], [0.0, 0.0, 46.023]], "sites_fractional": [["Si", 0.9982, 0.5015, 0.5955], ["Si", 0.1722, 0.8379, 0.5952], ["Si", 0.0032, 0.0025, 0.5981], ["Si", 0.1669, 0.3377, 0.594], ["Si", 0.3322, 0.6612, 0.5947], ["Si", 0.3347, 0.1724, 0.5939], ["Si", 0.4992, 0.4959, 0.594], ["Si", 0.6637, 0.831, 0.5983], ["Si", 0.4951, 0.9969, 0.5942], ["Si", 0.6669, 0.3286, 0.5943], ["Si", 0.8339, 0.6683, 0.5963], ["Si", 0.8281, 0.1661, 0.5955], ["C", 0.167, 0.6671, 0.5822], ["C", 0.3334, 0.0045, 0.5808], ["C", 0.166, 0.1694, 0.582], ["C", 0.3351, 0.4994, 0.5802], ["C", 0.4988, 0.8305, 0.5826], ["C", 0.5033, 0.3331, 0.5807], ["C", 0.6661, 0.6669, 0.5831], ["C", 0.8321, 0.9988, 0.5843], ["C", 0.6629, 0.162, 0.5805], ["C", 0.832, 0.5007, 0.5823], ["C", 0.0017, 0.8342, 0.583], ["C", 0.997, 0.3334, 0.5821], ["Si", 0.1664, 0.6666, 0.5409], ["Si", 0.3333, 0.0012, 0.5403], ["Si", 0.166, 0.1668, 0.5409], ["Si", 0.3338, 0.4999, 0.5401], ["Si", 0.5002, 0.8325, 0.5411], ["Si", 0.5007, 0.333, 0.5402], ["Si", 0.6665, 0.6671, 0.5413], ["Si", 0.8328, 0.9994, 0.542], ["Si", 0.6657, 0.1654, 0.5403], ["Si", 0.8331, 0.5004, 0.541], ["Si", 0.0004, 0.8335, 0.5415], ["Si", 0.9992, 0.3331, 0.5409], ["C", 0.1667, 0.5, 0.5272], ["C", 0.3333, 0.8333, 0.5272], ["C", 0.1667, 1.0, 0.5272], ["C", 0.3333, 0.3333, 0.5272], ["C", 0.5, 0.6667, 0.5272], ["C", 0.5, 0.1667, 0.5272], ["C", 0.6667, 0.5, 0.5272], ["C", 0.8333, 0.8333, 0.5272], ["C", 0.6667, 1.0, 0.5272], ["C", 0.8333, 0.3333, 0.5272], ["C", 0.0, 0.6667, 0.5272], ["C", 0.0, 0.1667, 0.5272], ["Si", 0.1667, 0.5, 0.486], ["Si", 0.3333, 0.8333, 0.486], ["Si", 0.1667, 1.0, 0.486], ["Si", 0.3333, 0.3333, 0.486], ["Si", 0.5, 0.6667, 0.486], ["Si", 0.5, 0.1667, 0.486], ["Si", 0.6667, 0.5, 0.486], ["Si", 0.8333, 0.8333, 0.486], ["Si", 0.6667, 1.0, 0.486], ["Si", 0.8333, 0.3333, 0.486], ["Si", 0.0, 0.6667, 0.486], ["Si", 0.0, 0.1667, 0.486], ["C", 0.1667, 0.6667, 0.4723], ["C", 0.3333, 0.0, 0.4723], ["C", 0.1667, 0.1667, 0.4723], ["C", 0.3333, 0.5, 0.4723], ["C", 0.5, 0.8333, 0.4723], ["C", 0.5, 0.3333, 0.4723], ["C", 0.6667, 0.6667, 0.4723], ["C", 0.8333, 0.0, 0.4723], ["C", 0.6667, 0.1667, 0.4723], ["C", 0.8333, 0.5, 0.4723], ["C", 0.0, 0.8333, 0.4723], ["C", 0.0, 0.3333, 0.4723], ["Si", 0.1667, 0.6667, 0.4313], ["Si", 0.3333, 0.0, 0.4313], ["Si", 0.1667, 0.1667, 0.4313], ["Si", 0.3333, 0.5, 0.4313], ["Si", 0.5, 0.8333, 0.4313], ["Si", 0.5, 0.3333, 0.4313], ["Si", 0.6667, 0.6667, 0.4313], ["Si", 0.8333, 0.0, 0.4313], ["Si", 0.6667, 0.1667, 0.4313], ["Si", 0.8333, 0.5, 0.4313], ["Si", 0.0, 0.8333, 0.4313], ["Si", 0.0, 0.3333, 0.4313], ["C", 1.0, 0.5, 0.4178], ["C", 0.1667, 0.8333, 0.4178], ["C", 0.0, 0.0, 0.4178], ["C", 0.1667, 0.3333, 0.4178], ["C", 0.3333, 0.6667, 0.4178], ["C", 0.3333, 0.1667, 0.4178], ["C", 0.5, 0.5, 0.4178], ["C", 0.6667, 0.8333, 0.4178], ["C", 0.5, 1.0, 0.4178], ["C", 0.6667, 0.3333, 0.4178], ["C", 0.8333, 0.6667, 0.4178], ["C", 0.8333, 0.1667, 0.4178], ["Si", 1.0, 0.5, 0.3766], ["Si", 0.1667, 0.8333, 0.3766], ["Si", 0.0, 0.0, 0.3766], ["Si", 0.1667, 0.3333, 0.3766], ["Si", 0.3333, 0.6667, 0.3766], ["Si", 0.3333, 0.1667, 0.3766], ["Si", 0.5, 0.5, 0.3766], ["Si", 0.6667, 0.8333, 0.3766], ["Si", 0.5, 1.0, 0.3766], ["Si", 0.6667, 0.3333, 0.3766], ["Si", 0.8333, 0.6667, 0.3766], ["Si", 0.8333, 0.1667, 0.3766], ["C", 0.1667, 0.6667, 0.3629], ["C", 0.3333, 0.0, 0.3629], ["C", 0.1667, 0.1667, 0.3629], ["C", 0.3333, 0.5, 0.3629], ["C", 0.5, 0.8333, 0.3629], ["C", 0.5, 0.3333, 0.3629], ["C", 0.6667, 0.6667, 0.3629], ["C", 0.8333, 0.0, 0.3629], ["C", 0.6667, 0.1667, 0.3629], ["C", 0.8333, 0.5, 0.3629], ["C", 0.0, 0.8333, 0.3629], ["C", 0.0, 0.3333, 0.3629], ["H", 0.1667, 0.6667, 0.3397], ["H", 0.3333, 0.0, 0.3397], ["H", 0.1667, 0.1667, 0.3397], ["H", 0.3333, 0.5, 0.3397], ["H", 0.5, 0.8333, 0.3397], ["H", 0.5, 0.3333, 0.3397], ["H", 0.6667, 0.6667, 0.3397], ["H", 0.8333, 0.0, 0.3397], ["H", 0.6667, 0.1667, 0.3397], ["H", 0.8333, 0.5, 0.3397], ["H", 0.0, 0.8333, 0.3397], ["H", 0.0, 0.3333, 0.3397], ["Si", 0.9971, 0.4938, 0.9999], ["Si", 0.1637, 0.8323, 0.998], ["Si", 0.002, 0.0034, 0.9991], ["Si", 0.1666, 0.3314, 0.0028], ["Si", 0.3303, 0.6594, 0.9981], ["Si", 0.3351, 0.1685, 0.9982], ["Si", 0.5065, 0.5027, 0.0017], ["Si", 0.6666, 0.8273, 0.9993], ["Si", 0.5021, 0.003, 0.0007], ["Si", 0.6645, 0.3295, 0.0021], ["Si", 0.8328, 0.6694, 0.0009], ["Si", 0.8363, 0.1713, 0.0007], ["C", 0.1653, 0.664, 0.0116], ["C", 0.3328, 0.9991, 0.0127], ["C", 0.1683, 0.1652, 0.0139], ["C", 0.3361, 0.4995, 0.0137], ["C", 0.4986, 0.8312, 0.0112], ["C", 0.5, 0.3329, 0.0141], ["C", 0.6686, 0.6675, 0.0158], ["C", 0.8325, 0.0003, 0.0119], ["C", 0.6685, 0.1658, 0.0149], ["C", 0.8329, 0.4998, 0.013], ["C", 0.0007, 0.8356, 0.0131], ["C", 0.001, 0.3333, 0.0153], ["Si", 0.1665, 0.6661, 0.0538], ["Si", 0.3327, 0.9998, 0.054], ["Si", 0.1671, 0.1656, 0.0547], ["Si", 0.3341, 0.5004, 0.0548], ["Si", 0.4993, 0.8325, 0.0538], ["Si", 0.4995, 0.3329, 0.0549], ["Si", 0.6671, 0.667, 0.0556], ["Si", 0.8331, 0.9999, 0.0541], ["Si", 0.667, 0.1663, 0.0553], ["Si", 0.8332, 0.5001, 0.0546], ["Si", 0.0003, 0.8342, 0.0543], ["Si", 0.9998, 0.3333, 0.0554], ["C", 0.1667, 0.5, 0.0683], ["C", 0.3333, 0.8333, 0.0683], ["C", 0.1667, 1.0, 0.0683], ["C", 0.3333, 0.3333, 0.0683], ["C", 0.5, 0.6667, 0.0683], ["C", 0.5, 0.1667, 0.0683], ["C", 0.6667, 0.5, 0.0683], ["C", 0.8333, 0.8333, 0.0683], ["C", 0.6667, 1.0, 0.0683], ["C", 0.8333, 0.3333, 0.0683], ["C", 0.0, 0.6667, 0.0683], ["C", 0.0, 0.1667, 0.0683], ["Si", 0.1667, 0.5, 0.1094], ["Si", 0.3333, 0.8333, 0.1094], ["Si", 0.1667, 1.0, 0.1094], ["Si", 0.3333, 0.3333, 0.1094], ["Si", 0.5, 0.6667, 0.1094], ["Si", 0.5, 0.1667, 0.1094], ["Si", 0.6667, 0.5, 0.1094], ["Si", 0.8333, 0.8333, 0.1094], ["Si", 0.6667, 1.0, 0.1094], ["Si", 0.8333, 0.3333, 0.1094], ["Si", 0.0, 0.6667, 0.1094], ["Si", 0.0, 0.1667, 0.1094], ["C", 0.1667, 0.6667, 0.1231], ["C", 0.3333, 0.0, 0.1231], ["C", 0.1667, 0.1667, 0.1231], ["C", 0.3333, 0.5, 0.1231], ["C", 0.5, 0.8333, 0.1231], ["C", 0.5, 0.3333, 0.1231], ["C", 0.6667, 0.6667, 0.1231], ["C", 0.8333, 0.0, 0.1231], ["C", 0.6667, 0.1667, 0.1231], ["C", 0.8333, 0.5, 0.1231], ["C", 0.0, 0.8333, 0.1231], ["C", 0.0, 0.3333, 0.1231], ["Si", 0.1667, 0.6667, 0.1641], ["Si", 0.3333, 0.0, 0.1641], ["Si", 0.1667, 0.1667, 0.1641], ["Si", 0.3333, 0.5, 0.1641], ["Si", 0.5, 0.8333, 0.1641], ["Si", 0.5, 0.3333, 0.1641], ["Si", 0.6667, 0.6667, 0.1641], ["Si", 0.8333, 0.0, 0.1641], ["Si", 0.6667, 0.1667, 0.1641], ["Si", 0.8333, 0.5, 0.1641], ["Si", 0.0, 0.8333, 0.1641], ["Si", 0.0, 0.3333, 0.1641], ["C", 1.0, 0.5, 0.1777], ["C", 0.1667, 0.8333, 0.1777], ["C", 0.0, 0.0, 0.1777], ["C", 0.1667, 0.3333, 0.1777], ["C", 0.3333, 0.6667, 0.1777], ["C", 0.3333, 0.1667, 0.1777], ["C", 0.5, 0.5, 0.1777], ["C", 0.6667, 0.8333, 0.1777], ["C", 0.5, 1.0, 0.1777], ["C", 0.6667, 0.3333, 0.1777], ["C", 0.8333, 0.6667, 0.1777], ["C", 0.8333, 0.1667, 0.1777], ["Si", 1.0, 0.5, 0.2188], ["Si", 0.1667, 0.8333, 0.2188], ["Si", 0.0, 0.0, 0.2188], ["Si", 0.1667, 0.3333, 0.2188], ["Si", 0.3333, 0.6667, 0.2188], ["Si", 0.3333, 0.1667, 0.2188], ["Si", 0.5, 0.5, 0.2188], ["Si", 0.6667, 0.8333, 0.2188], ["Si", 0.5, 1.0, 0.2188], ["Si", 0.6667, 0.3333, 0.2188], ["Si", 0.8333, 0.6667, 0.2188], ["Si", 0.8333, 0.1667, 0.2188], ["C", 0.1667, 0.6667, 0.2325], ["C", 0.3333, 0.0, 0.2325], ["C", 0.1667, 0.1667, 0.2325], ["C", 0.3333, 0.5, 0.2325], ["C", 0.5, 0.8333, 0.2325], ["C", 0.5, 0.3333, 0.2325], ["C", 0.6667, 0.6667, 0.2325], ["C", 0.8333, 0.0, 0.2325], ["C", 0.6667, 0.1667, 0.2325], ["C", 0.8333, 0.5, 0.2325], ["C", 0.0, 0.8333, 0.2325], ["C", 0.0, 0.3333, 0.2325], ["H", 0.1667, 0.6667, 0.2558], ["H", 0.3333, 0.0, 0.2558], ["H", 0.1667, 0.1667, 0.2558], ["H", 0.3333, 0.5, 0.2558], ["H", 0.5, 0.8333, 0.2558], ["H", 0.5, 0.3333, 0.2558], ["H", 0.6667, 0.6667, 0.2558], ["H", 0.8333, 0.0, 0.2558], ["H", 0.6667, 0.1667, 0.2558], ["H", 0.8333, 0.5, 0.2558], ["H", 0.0, 0.8333, 0.2558], ["H", 0.0, 0.3333, 0.2558], ["B", 0.7744, 0.9063, 0.807], ["B", 0.5016, 0.8163, 0.9086], ["O", 0.1593, 0.65, 0.7652], ["O", 0.7314, 0.729, 0.6726], ["O", 0.6773, 0.6456, 0.9244], ["O", 0.3382, 0.3377, 0.6697], ["O", 0.5885, 0.6209, 0.8536], ["O", 0.3391, 0.9987, 0.8301], ["O", 0.0751, 0.1956, 0.925], ["O", 0.2763, 0.1598, 0.8526], ["B", 0.0455, 0.572, 0.7829], ["B", 0.9027, 0.3307, 0.9503], ["O", 0.8603, 0.864, 0.8211], ["B", 0.6747, 0.6702, 0.9542], ["O", 0.6315, 0.7751, 0.7323], ["O", 0.1461, 0.5005, 0.6671], ["B", 0.3442, 0.5845, 0.9368], ["O", 0.1502, 0.3243, 0.9683], ["O", 0.8322, 0.6705, 0.6317], ["O", 0.5442, 0.177, 0.9237], ["O", 0.3902, 0.7425, 0.7862], ["B", 0.0189, 0.4926, 0.6597], ["O", 0.883, 0.9535, 0.9198], ["O", 0.7959, 0.8142, 0.8797], ["O", 0.1309, 0.9003, 0.7114], ["O", 0.4444, 0.6776, 0.9178], ["O", 0.3628, 0.1836, 0.7009], ["B", 0.8065, 0.4114, 0.7763], ["O", 0.0195, 0.2477, 0.7997], ["O", 0.6505, 0.8209, 0.6339], ["O", 0.9205, 0.4742, 0.6806], ["B", 0.3612, 0.2079, 0.7757], ["O", 0.7378, 0.3748, 0.7151], ["O", 0.3239, 0.0945, 0.7593], ["O", 0.152, 0.7715, 0.9003], ["O", 0.0678, 0.0572, 0.7982], ["O", 0.7908, 0.4791, 0.9195], ["B", 0.2341, 0.025, 0.8397], ["O", 0.8052, 0.1776, 0.6307], ["O", 0.2094, 0.8619, 0.6303], ["Y", 0.4299, 0.6955, 0.8312], ["B", 0.9871, 0.0612, 0.9369], ["O", 0.2773, 0.5063, 0.7652], ["O", 0.5617, 0.8043, 0.6827], ["O", 0.6782, 0.3746, 0.7623], ["O", 0.6337, 0.8488, 0.8122], ["B", 0.3109, 0.1877, 0.8826], ["O", 0.8413, 0.3053, 0.7823], ["O", 0.288, 0.7071, 0.8645], ["B", 0.7662, 0.8854, 0.9011], ["O", 0.1785, 0.3689, 0.6294], ["O", 0.8481, 0.4116, 0.8751], ["O", 0.4745, 0.9852, 0.6296], ["B", 0.1679, 0.319, 0.9398], ["O", 0.6709, 0.3076, 0.6298], ["O", 0.8038, 0.6112, 0.8697], ["Y", 0.5488, 0.3942, 0.9283], ["O", 0.539, 0.525, 0.9662], ["B", 0.0002, 0.7904, 0.704], ["B", 0.0399, 0.1265, 0.7272], ["B", 0.793, 0.3586, 0.6894], ["O", 0.0076, 0.0167, 0.9634], ["O", 0.0462, 0.1103, 0.7005], ["B", 0.3458, 0.9334, 0.6448], ["O", 0.0263, 0.1511, 0.7535], ["O", 0.6051, 0.1402, 0.7384], ["O", 0.2738, 0.4422, 0.9266], ["B", 0.9721, 0.3408, 0.796], ["Y", 0.3098, 0.9795, 0.9314], ["O", 0.9905, 0.5028, 0.6309], ["B", 0.8442, 0.4044, 0.9048], ["Y", 0.594, 0.9499, 0.7685], ["O", 0.4315, 0.2157, 0.8028], ["O", 0.8291, 0.0097, 0.7851], ["Y", 0.4768, 0.382, 0.8383], ["O", 0.7238, 0.2341, 0.6738], ["O", 0.4257, 0.3263, 0.8867], ["B", 0.3892, 0.3387, 0.6428], ["B", 0.2673, 0.7695, 0.8876], ["O", 0.8445, 0.199, 0.9649], ["O", 0.3482, 0.1781, 0.9631], ["B", 0.2797, 0.6339, 0.7718], ["B", 0.6649, 0.2823, 0.738], ["B", 0.8468, 0.7307, 0.6583], ["O", 0.8134, 0.6766, 0.9655], ["O", 0.0919, 0.9245, 0.8369], ["B", 0.5521, 0.8081, 0.7132], ["O", 0.6457, 0.8991, 0.9023], ["O", 0.3166, 0.6316, 0.6302], ["B", 0.2204, 0.501, 0.6425], ["O", 0.9093, 0.5554, 0.7789], ["O", 0.3782, 0.4826, 0.8102], ["Y", 0.915, 0.7137, 0.9163], ["O", 0.4058, 0.8665, 0.904], ["O", 0.3409, 0.9639, 0.6723], ["O", 0.6637, 0.7924, 0.9646], ["O", 0.6504, 0.3028, 0.9662], ["B", 0.779, 0.4731, 0.8598], ["O", 0.0604, 0.4852, 0.8037], ["O", 0.5029, 0.4403, 0.7092], ["O", 0.8968, 0.6959, 0.7212], ["B", 0.7306, 0.2356, 0.644], ["B", 0.3305, 0.4359, 0.7821], ["Y", 0.6804, 0.598, 0.7305], ["B", 0.9867, 0.1164, 0.7846], ["B", 0.6449, 0.7841, 0.6628], ["O", 0.5381, 0.0599, 0.7993], ["B", 0.5773, 0.1704, 0.9513], ["O", 0.1537, 0.8328, 0.963], ["O", 0.9752, 0.4622, 0.9644], ["O", 0.2419, 0.0845, 0.902], ["B", 0.7203, 0.6805, 0.8656], ["Y", 0.1665, 0.0394, 0.6695], ["O", 0.3418, 0.2012, 0.6301], ["B", 0.008, 0.9503, 0.8181], ["O", 0.8913, 0.326, 0.9205], ["O", 0.342, 0.3258, 0.7695], ["O", 0.9757, 0.788, 0.673], ["O", 0.4673, 0.8569, 0.7255], ["B", 0.4063, 0.3223, 0.6952], ["O", 0.6878, 0.4073, 0.8382], ["O", 0.0195, 0.0086, 0.6326], ["O", 0.4813, 0.4667, 0.6294], ["B", 0.4418, 0.0885, 0.8097], ["O", 0.5175, 0.0336, 0.9646], ["O", 0.3195, 0.6343, 0.9625], ["Y", 0.3642, 0.9993, 0.7208]]}, "definitions": "The barrier for holes is the channel's valence edge less the insulator's, and that for electrons is the insulator's conduction edge less the channel's. By our own rule, the glass's valence edge passes over one filled level for every 20 anions, which in oxides usually puts it 0.2 to 0.7 eV under the highest, and with nitrogen can put it further. Its conduction edge passes over up to as many empty levels that are spread over fewer than ten atoms.", "run_times": ["r²SCAN and HSE06 on the channel's crystal (8 atoms): 8 s on 16 vCPUs (Intel Xeon).", "melt, quench and vibrations of the glass with PET-MAD, 6 runs (125 atoms): 1,165 to 4,901 s each on 4 vCPUs (AMD EPYC, Intel Xeon).", "r²SCAN relaxation of the glass in the DFT code, 6 runs (125 atoms): 415 to 744 s each on 16 vCPUs (AMD EPYC, Intel Xeon).", "levels of the glass in the DFT code, once with HSE06 and twice with dielectric-dependent PBE0, 6 runs (125 atoms): 225 to 675 s each on 16 vCPUs (AMD EPYC, Intel Xeon).", "melt and quench of the insulator on the channel with PET-MAD, 10 runs (295 atoms): 1,354 to 3,001 s each on 16 vCPUs (AMD EPYC, Intel Xeon).", "r²SCAN relaxation of the stack in the DFT code, 10 runs (391 atoms): 212 to 540 s each on 16 vCPUs (Intel Xeon)."]}